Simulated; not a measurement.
{"formula": "La2Ni3AuAs4", "space_group": "P-4m2", "property": "electric field gradients and quadrupole couplings", "method": {"name": "r²SCAN", "program": "dft", "known_error": "In our tests on 74 crystals, 83 quadrupole couplings of various elements lay typically 10% from the measured ones, and within 25% four times in five, though small ones can be far off."}, "notes": ["Spin–orbit coupling is left out, which can move the gradients at and beside Au. In our tests it moved some heavy elements' by next to nothing, and Bi's in Bi₂Se₃ by over half."], "caution": "Some of these results are doubtful; see the notes after them.", "structure": {"cell": {"a": 4.335, "c": 9.622}, "sites": [["La", "2g", 0, 0.5, 0.2562], ["Ni", "1a", 0, 0, 0], ["Ni", "2g", 0, 0.5, 0.6069], ["Au", "1b", 0.5, 0.5, 0], ["As", "1c", 0.5, 0.5, 0.5], ["As", "1d", 0, 0, 0.5], ["As", "2g", 0, 0.5, 0.855]], "relaxed_in": "r²SCAN", "starting_structure": "a calculated one from the Alexandria database"}, "values": {"sites": null}, "ground_state": {"method": "r²SCAN", "program": "dft", "energy_above_hull_meV_per_atom": 43, "magnetic_order": "none"}, "notes_on_the_results": {"notes": ["The gradients are for atoms at rest. Vzz is the tensor's principal value of largest size, in 10²¹ V/m², and η its asymmetry. C_Q is the size of eQVzz/h, for ¹⁹⁷Au, which has spin 3/2 and Q = +547 mb (Stone, IAEA, INDC(NDS)-0833, 2021). A site's number counts its element's sites in the structure's order. None is given as a value, since a gradient at Au didn't settle.", "The gradient at Au didn't settle, since its Vzz of about −0.10 changes by 0.07 on a coarser mesh of k-points.", "Vzz at other sites: La −1.24, Ni1 +2.06, Ni2 −0.72, As1 −11.2, As2 −12.0, As3 −5.22.", "At another element's site that isn't called unsure, a coarser mesh of k-points may change the gradient by up to a quarter, or by 0.04 × 10²¹ V/m² where it is small."]}, "run_times": {"this_property": ["r²SCAN single point with electric field gradients (10 atoms, 2,250 k-points, 800 eV cutoff): 2.6 min on 16 vCPUs (AMD EPYC).", "r²SCAN single point with electric field gradients (10 atoms, 1,024 k-points, 800 eV cutoff): 3.5 min on 4 vCPUs (AMD EPYC).", "Together these used 57 vCPU-minutes."]}}